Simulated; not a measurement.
{"formula": "Na3OsBr8", "space_group": "C222", "property": "Bader charges", "method": {"name": "r²SCAN+rVV10, with Bader's analysis of the density", "program": "our DFT code", "known_error": "In our tests on over 100 crystals, our DFT code's and VASP's mean charges of an element differed by 0.01 e in the median, and by about 0.3 e at most, in perchlorates, where our DFT code's match a calculation with all the electrons."}, "notes": ["Sites are numbered by element in the order of the structure's list, and are given only where an element's atoms differ by 0.05 e or more.", "A Bader charge is not an oxidation state: in a salt it's usually smaller, and in an alloy it also counts how the atoms share the space.", "Our own script averages the atoms' charges, and gives any maximum of the density on a bond between two like atoms of a non-metal or metalloid to those atoms.", "Electrons between the atoms, as in an electride, count as an atom's unless the density has a maximum there.", "The values leave out spin–orbit coupling.", "The remaining notes are on the crystal's structure and ground state.", "Without a U, r²SCAN+rVV10 can turn an insulating oxide or halide with moments into a metal.", "The magnetic orders were compared without spin–orbit coupling, which is strong on Os, and can change which is lowest.", "r²SCAN+rVV10 can give a metal moments that are too large, or that the real one lacks, and can choose the wrong order."], "caution": "The crystal's structure or ground state is in some doubt; see the notes after the results.", "structure": {"cell": {"a": 7.849, "b": 10.825, "c": 8.388}, "sites": [["Na", "2a", 0, 0, 0], ["Na", "4k", 0.25, 0.25, 0.7709], ["Os", "2d", 0, 0, 0.5], ["Br", "4g", 0, 0.263, 0], ["Br", "4h", 0, 0.2285, 0.5], ["Br", "8l", 0.2261, 0.0094, 0.2934]], "relaxed_in": "r²SCAN+rVV10", "starting_structure": "a calculated one from the Alexandria database"}, "values": {"mean_charges_e": {"Na": 0.87, "Os": 1.25, "Br": -0.48}, "charges_of_unlike_sites_e": {"Br1": -0.75, "Br2": -0.38, "Br3": -0.4}, "mean_basin_volumes_Å3": {"Na": 9.3, "Os": 15.0, "Br": 38.7}}, "ground_state": {"method": "r²SCAN+rVV10", "program": "our DFT code", "energy_above_hull_meV_per_atom": 86, "magnetic_order": "antiferromagnetic", "kind_of_order_is_decided_in_this_method": false}, "notes_on_the_results": {"notes": ["The remaining notes are on the crystal's structure and ground state.", "The magnetic order is undecided, since the lowest states are too close to rank with confidence.", "Spin–orbit coupling takes the ground state's density of states at the Fermi level from 0.40 to 0.59 per eV per atom. So large a change may come from a sharp peak, and is then unreliable."]}, "run_times": {"this_property": ["Our DFT code, r²SCAN+rVV10 single point with Bader charges (24 atoms, 144 k-points, spin-polarised): 2.4 min on 16 vCPUs (Intel Xeon)."]}}